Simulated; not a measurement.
{"formula": "IrSn2", "space_group": "Fm-3m", "property": "Raman spectrum", "method": {"name": "harmonic modes at Γ, from force constants by perturbation theory in r²SCAN", "program": "The DFT code, with our own scripts for the modes and their symmetries", "known_error": "In our tests on 8 metals, half of 23 measured Raman lines were met within 2.1%, but three were 13 to 15% off."}, "notes": ["The lines' areas aren't calculated.", "The k-points can move a metal's low modes far: in our tests a denser mesh raised one by half in one metal, and made a large imaginary one real in another.", "The values leave out spin–orbit coupling."], "caution": "Some of these results are doubtful; see the notes after them.", "values": {"lines_allowed_by_symmetry": 1, "strongest_line_cm-1": 148, "strongest_line_percent_of_area": null, "strongest_line_efficiency_1e-9_per_cm_per_sr": null, "total_efficiency_1e-9_per_cm_per_sr": null, "lines": [{"frequency_cm-1": 148, "symmetry": "T2g", "kinetic_energy_and_motion": "Sn 100%"}], "optical_modes_by_where_symmetry_allows_them": {"Raman": "T2g", "infrared": "T1u"}}, "structure": {"cell": {"a": 6.367}, "sites": [["Ir", "4a", 0, 0, 0], ["Sn", "8c", 0.25, 0.25, 0.25]], "relaxed_in": "r²SCAN", "starting_structure": "a measured one from the Crystallography Open Database"}, "ground_state": {"method": "r²SCAN", "program": "dft", "energy_above_hull_meV_per_atom": 0, "magnetic_order": "none"}, "notes_on_the_results": {"notes": ["In r²SCAN the crystal has no gap, so any laser would be in resonance.", "A separate calculation of its harmonic spectrum, by frozen waves, found no imaginary mode at its own wavevectors.", "The remaining notes are on the crystal's structure and ground state.", "Learned potentials relaxed some other structures of this formula and put them higher, and DFT didn't calculate them, so one may still be lower."]}, "run_times": {"this_property": ["r²SCAN DFPT Γ-point phonons with their ground state (3 atoms, 15×15×15 k-mesh): 1.8 min on 16 vCPUs (AMD EPYC)."]}}